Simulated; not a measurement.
{"formula": "FeSiO3", "space_group": "C2/c", "property": "orbital make-up of the electronic states", "method": {"name": "r²SCAN+U (U = 2.5 eV on Fe), with Löwdin's projections of the states", "program": "our DFT code", "known_error": "In our tests on eleven compounds of Cr to Ni, VASP's U, which acts on other orbitals than our DFT code's, gave the d states 1 to 9 points more of the valence edge, in one made the lowest empty state another band's, and moved the d states' centre up by up to 0.4 eV and the anion's p down by up to 0.6 in the five where those were compared, while another choice of orbitals often changes a share by 10 to 60% of itself."}, "notes": ["Our DFT code projects the states on free atoms' orbitals, made orthogonal by Löwdin's method, and our own script averages over energy, so counts and shares are approximate.", "A shell's centre is the mean energy of the middle 80% of its filled states, over all its element's atoms, and its marks are the means around their 10% and 90% points. Its count includes its share of the bonds, so a formally empty shell has one too.", "What a shell has below the lowest energy that is counted, as in the 2s bands of N, O and F, is left out, so its count can be short.", "Energies are from the valence-band top, and states are counted down to −12 eV. A shell may have gaps between its marks, so its centre is a mean and needn't be a level. Weight in a distant band can pull a mark far out, and the centre too.", "The U lowers the filled states of the shell that it acts on and raises the empty ones, so these figures depend on its size.", "The shares of the highest filled and the lowest empty state are means over any states that are degenerate with them. Those within 0.3 eV can differ, since a flatter band nearby can outweigh that state.", "The remaining notes are on the crystal's structure and ground state.", "The measured crystal that matches it was made under high pressure, and may be only metastable at normal pressure.", "In our tests on oxides, the gap in r²SCAN with a U missed measured ones by 0.5 eV on average, and was about as often too wide as too narrow.", "r²SCAN+U can choose the wrong magnetic order, or give one to a crystal that really has none."], "caution": "Some of these results are doubtful; see the notes after them.", "structure": {"cell": {"a": 9.731, "b": 9.162, "c": 5.286, "beta": 108.65}, "sites": [["Fe", "4e", 0, 0.0966, 0.25], ["Fe", "4e", 0, 0.7452, 0.25], ["Si", "8f", 0.1994, 0.4144, 0.2378], ["O", "8f", 0.1246, 0.0865, 0.6599], ["O", "8f", 0.1206, 0.2614, 0.1306], ["O", "8f", 0.1449, 0.4718, 0.4837]], "relaxed_in": "r²SCAN+U (U = 2.5 eV on Fe)", "starting_structure": "a measured one from the Crystallography Open Database"}, "values": {"filled_shells": {"Fe 3d": {"electrons_per_atom": 6.2, "centre_eV": -3.53, "lower_mark_eV": -6.4, "upper_mark_eV": -0.6}, "Si 3p": {"electrons_per_atom": 0.9, "centre_eV": -6.64, "lower_mark_eV": -8.8, "upper_mark_eV": -3.8}, "O 2p": {"electrons_per_atom": 5.2, "centre_eV": -4.91, "lower_mark_eV": -8.1, "upper_mark_eV": -2.5}}, "shares_within_0.3_eV_of_the_valence_band_top_percent": {"Fe 3d": 93, "O 2p": 5, "the rest": 1}, "shares_within_0.3_eV_of_the_conduction_band_bottom_percent": {"Fe 3d": 27, "O 2p": 5, "Si 3p": 2, "the rest": 66}, "shares_of_the_highest_filled_state_percent": {"Fe 3d": 94, "O 2p": 5, "the rest": 1}, "shares_of_the_lowest_empty_state_percent": {"Fe 3d": 15, "O 2p": 3, "the rest": 82}}, "ground_state": {"method": "r²SCAN+U", "program": "our DFT code", "energy_above_hull_meV_per_atom": 3, "magnetic_order": "antiferromagnetic"}, "notes_on_the_results": {"notes": ["The rest of the states lies in shells that aren't named, such as most elements' outer s, or in no orbital, as between the atoms. At the conduction-band bottom it is so large that the named shells are a poor description. Most metals' empty p shells aren't projected on, so their neighbours' counts and shares take in part of that weight.", "The remaining notes are on the crystal's structure and ground state.", "The electrons with a U may settle in several states, and this is the lowest that a search found in this cell."]}, "run_times": {"this_property": ["Our DFT code, r²SCAN+U single point with density of states (40 atoms, 45 k-points, 396-point k-mesh for the density of states, spin-polarised): 2.4 min on 16 vCPUs (AMD EPYC)."]}}